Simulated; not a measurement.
{"formula": "CePrSbO2", "space_group": "I4mm", "property": "band gap", "method": {"name": "HSE06, without phonons or spin–orbit coupling", "program": "our DFT code", "known_error": "In our tests HSE06 left no gap in two magnets that are measured to have one of about 1 eV or more."}, "notes": ["The calculation keeps the crystal's symmetry, so it could miss a gap that needs orbitals or charges to order, or atoms to pair.", "The remaining notes are on the crystal's structure and ground state.", "Pr is calculated as trivalent, with its 4f electrons held in the core, so their moment and levels are left out. Its PAW file is pslibrary's, regenerated with an added f projector that was set by agreement with VASP.", "r²SCAN leaves the 4f electron of trivalent Ce at the Fermi level, which can make an insulator a metal. A partly filled 4f shell has several states in r²SCAN, and a calculation can end in one that is up to 0.1 eV per atom above the lowest.", "Without a U, r²SCAN can turn an insulating oxide or halide with moments into a metal.", "The ground state's values with spin–orbit coupling are our DFT code's without it, plus the changes that VASP finds in r²SCAN, since our DFT code can't add it with our PAW files that hold 4f electrons in the core.", "r²SCAN can give a metal moments that are too large, or that the real one lacks, and can choose the wrong order."], "caution": "The crystal's structure or ground state is in some doubt; see the notes after the results.", "values": {"band_gap_eV": 0.0, "sizes_of_the_largest_moments_within_atomic_spheres_μB": {"Ce": 0.83}}, "structure": {"cell": {"a": 4.011, "c": 13.291}, "sites": [["Ce", "2a", 0, 0, 0], ["Pr", "2a", 0, 0, 0.3179], ["Sb", "2a", 0, 0, 0.6589], ["O", "4b", 0, 0.5, 0.415]], "relaxed_in": "r²SCAN", "starting_structure": "a calculated one from the Alexandria database"}, "ground_state": {"method": "r²SCAN", "program": "our DFT code", "energy_above_hull_meV_per_atom": 0, "band_gap_eV": 0.0, "band_gap_with_spin_orbit_eV": 0.0, "magnetic_order_without_the_4f_moments_of_Pr": "antiferromagnetic"}, "notes_on_the_results": {"notes": ["The remaining notes are on the crystal's structure and ground state.", "In its magnetic order, a distortion strains the crystal by up to 0.5%, which is averaged out in the structure that is given."]}, "run_times": {"this_property": ["Our DFT code, HSE06 single point with band energies, 2 runs (10 atoms, 80 k-points, bands at 5 k-points, spin-polarised): 20 min each on 16 vCPUs (Intel Xeon).", "Our DFT code, PBEsol+U single point, 2 runs (10 atoms, 16 k-points, spin-polarised): 13 to 21 s each on 4 vCPUs (Intel Xeon).", "Our DFT code, PBEsol+U search for the lowest filling of the orbitals (10 atoms, 16 k-points, spin-polarised, light settings): 79 s on 4 vCPUs (Intel Xeon).", "Together these used 11 vCPU-hours."]}}